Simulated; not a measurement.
{"formula": "KReCl6", "space_group": "F-43m", "property": "optical response and colour of a metal", "method": {"name": "r²SCAN+rVV10", "program": "dft", "known_error": "In our tests on 21 metals, its reflectance near 633 nm missed the measured one by 4 percentage points in the median, but by 19 to 28 in copper, TiN and AuAl₂, and in an earlier test by 38 in VN."}, "notes": ["The spectrum is that of independent particles, without local fields or spin–orbit coupling. The free electrons' damping isn't calculated, but taken as 0.1 eV. The transitions between bands are smeared by 0.1 eV, and their lifetimes, which would smooth peaks and dips, are left out.", "A reflectance is a flat surface's at normal incidence, and the colour is that of its mirror reflection in daylight. They and ε are means over polarisations. The film is free-standing and has that mean ε, and the sunlight is AM1.5G. The sphere is far smaller than the wavelength, and a value for a range is a mean over photon energy.", "These are the figures of the magnetic order that is given, and can change much with that order. The plasma energy and colour can be far off if the moments are false.", "The lowest plasmon is taken as the first energy at which ε₁ rises through zero with an ε₂ under 2, or under 5 if that zero is sharp. The strongest peak of energy loss can lie far higher.", "The remaining notes are on the crystal's structure and ground state.", "Without a U, r²SCAN+rVV10 can turn an insulating oxide or halide with moments into a metal.", "The magnetic orders were compared without spin–orbit coupling, which is strong on Re, and can change which is lowest.", "r²SCAN+rVV10 can give a metal moments that are too large, or that the real one lacks, and can choose the wrong order."], "caution": "The crystal's structure or ground state is in some doubt; see the notes after the results.", "structure": {"cell": {"a": 9.593}, "sites": [["K", "4a", 0, 0, 0], ["Re", "4c", 0.25, 0.25, 0.25], ["Cl", "24g", 0.0087, 0.25, 0.25]], "relaxed_in": "r²SCAN+rVV10", "starting_structure": "a calculated one, made by putting other elements into a structure from the Materials Project or the Crystallography Open Database and relaxing it with the learned potential PET-OMat"}, "values": {"unscreened_plasma_energy_of_free_electrons_eV": 1.52, "lowest_plasmon_eV": 0.79, "interband_onset_eV": null, "width_of_clear_window_above_plasmon_eV": 1.63, "reflectance_percent": {"450 nm": 24, "550 nm": 15, "633 nm": 13, "650 nm": 13}, "permittivity_at_633_nm": {"ε1": 4.6, "ε2": 0.58}, "interband_ε2": {"0.5 eV": 0.2, "0.75 eV": 0.01, "1 eV": 0.0, "1.25 eV": 0.09, "1.5 eV": 0.16, "2 eV": 0.63, "3 eV": 4.7, "5 eV": 0.84}, "colour_CIELAB": {"L*": 46, "a*": 3, "b*": -15, "C*": 16}, "sunlight_absorbed_by_an_opaque_piece_percent": 84, "daylight_through_a_10_nm_film_percent": 86, "absorption_of_a_small_sphere_in_water_um2_per_um3": {"400 to 700 nm": 8.1, "700 to 1350 nm": 0.82}, "mean_interband_ε2_from_800_to_2500_nm": 0.07}, "ground_state": {"method": "r²SCAN+rVV10", "program": "dft", "energy_above_hull_meV_per_atom": 27, "magnetic_order": "ferromagnetic"}, "notes_on_the_results": {"notes": ["With the transitions between bands, the lowest plasmon lies at 0.79 eV, where the mean ε₁ rises through zero and ε₂, with the free electrons' part, is 0.47.", "Up to 8 eV, the mean ε₂ of the transitions between bands has local peaks of 5.4 at 2.9 eV, 3.4 at 5.8 eV and 3.0 at 7.2 eV. It is already over 1 at 0.3 eV, the lowest energy that is looked at, so no onset is given. But it falls under 1 higher up. Counting only energies below 5 eV, it stays there longest from 0.36 eV, and that stretch ends at 2.42 eV. It stays under 1 from the plasmon up to 2.42 eV, which is a clear window of 1.63 eV.", "Between 0.5 and 5 eV, a small sphere of it in water absorbs with its most prominent peak at 0.59 eV, where its cross-section for each volume is 54 μm² per μm³ and ε is −3.4 + 1.2i. The sphere's plasmon needs ε₁ near −3.5 and a small ε₂.", "The remaining notes are on the crystal's structure and ground state.", "Another structure of this formula, one from OQMD in space group C2/c, lies 27 meV per atom below the crystal.", "The Re ions lie on a symmetry axis and, by a rough count from the net moment, may have their d level partly filled. Uniform strains that split it led to no clearly lower state, but no run started from a Jahn–Teller distortion that alternates from ion to ion. So r²SCAN+rVV10 could have missed a gap that needs such a distortion, or an order of the orbitals or charges."]}, "run_times": {"this_property": ["r²SCAN+rVV10 single point with independent-particle optics (8 atoms, 8×8×8 k-mesh, 101 bands, k·p interpolation between the k-points, spin-polarised): 2.4 min on 4 vCPUs (Intel Xeon)."]}}